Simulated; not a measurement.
{"formula": "Ba6BiP3", "space_group": "P2_1/m", "property": "Seebeck coefficient against doping and temperature", "of": {"carriers": "electrons"}, "method": {"name": "Boltzmann equation at a constant relaxation time, on HSE06's bands with spin–orbit coupling, as our own script fitted them to its levels and r²SCAN's", "program": "The DFT code and BoltzTraP2 26.3.1", "known_error": "In our tests on 16 doped crystals with gaps under 1 eV in r²SCAN, it missed 66 measured coefficients by 20 μV/K in the median, and nine in ten by under 70. Our checks add no k-points between the lines that a note describes, so a value can occasionally be off by several times what they show, above all where many bands cross near an edge, as in a supercell."}, "notes": ["Each mass is that of one parabolic band with as many electrons and the same conductivity or Seebeck coefficient. Those are of the electrons alone, and count the undoped crystal's own among them.", "The values without an axis are for grains of all orientations side by side. In so low a symmetry the axes are the conductivity's principal ones, which are found anew at each doping and temperature.", "While one sign of carrier conducts, the coefficient depends on how the relaxation time changes with energy, and not on its length. The second set of values has scattering in proportion to the density of states, which in doped crystals missed measurements by more, nearly always falling short, and sometimes had the wrong sign.", "Doping only moves the Fermi level in the static crystal's bands, which is crude at 10²¹ per cm³. Phonon drag and polarons are left out, and whether the crystal can be so doped or so heated isn't calculated.", "The remaining notes are on the crystal's structure and ground state.", "Without spin–orbit coupling, the gap in r²SCAN+rVV10 of a compound of Pb, Bi or Po can be far wider than the real one, as it is in PbTe and Bi₂Te₃.", "With spin–orbit coupling a gap in r²SCAN+rVV10 is usually too narrow, so it needn't be nearer the real one than the gap without."], "caution": "Some of these results are doubtful; see the notes after them.", "values": {"net_doping_per_cm3": [1e+18, 1e+19, 1e+20, 1e+21], "seebeck_coefficient_microvolt_per_K": {"300 K": [-440, -248, -109, -44], "600 K": [-575, -382, -206, -72], "900 K": [-132, -432, -264, -96]}, "seebeck_coefficient_with_scattering_by_density_of_states_microvolt_per_K": {"300 K": [-380, -186, -28, 30], "600 K": [-482, -287, -102, 20], "900 K": [-131, -341, -166, -10]}, "seebeck_coefficient_by_axis_microvolt_per_K": {"best conducting": {"300 K": [-428, -238, -110, -53], "600 K": [-573, -383, -211, -77], "900 K": [73, -414, -268, -98]}, "second": {"300 K": [-453, -259, -109, -33], "600 K": [-577, -381, -202, -66], "900 K": [-552, -448, -259, -90]}, "third": {"300 K": [-449, -256, -107, -36], "600 K": [-576, -380, -201, -69], "900 K": [-536, -450, -263, -100]}}, "conductivity_over_relaxation_time_1e18_per_ohm_m_s": {"300 K": [0.058, 0.57, 4.6, 19], "600 K": [0.036, 0.35, 3.0, 15], "900 K": [0.063, 0.23, 2.0, 13]}, "conductivity_over_relaxation_time_by_axis_1e18_per_ohm_m_s": {"best conducting": {"300 K": [0.089, 0.85, 6.3, 29], "600 K": [0.052, 0.51, 4.3, 24], "900 K": [0.13, 0.34, 3.0, 19]}, "second": {"300 K": [0.05, 0.51, 4.4, 16], "600 K": [0.032, 0.32, 2.8, 13], "900 K": [0.036, 0.2, 1.8, 11]}, "third": {"300 K": [0.036, 0.36, 3.0, 11], "600 K": [0.023, 0.22, 1.9, 9.0], "900 K": [0.026, 0.14, 1.3, 7.6]}}, "undoped_seebeck_coefficient_microvolt_per_K": {"600 K": 10, "900 K": 89}, "undoped_seebeck_coefficient_with_scattering_by_density_of_states_microvolt_per_K": {"600 K": -147, "900 K": 60}, "undoped_seebeck_coefficient_by_axis_microvolt_per_K": {"best conducting": {"600 K": 283, "900 K": 275}, "second": {"600 K": -686, "900 K": -531}, "third": {"600 K": -644, "900 K": -495}}, "undoped_conductivity_over_relaxation_time_1e18_per_ohm_m_s": {"600 K": 0.0029, "900 K": 0.062}, "undoped_conductivity_over_relaxation_time_by_axis_1e18_per_ohm_m_s": {"best conducting": {"600 K": 0.0062, "900 K": 0.14}, "second": {"600 K": 0.0015, "900 K": 0.025}, "third": {"600 K": 0.001, "900 K": 0.018}}, "undoped_carriers_of_each_sign_per_cm3": {"600 K": 4e+16, "900 K": 1.2e+18}, "fermi_level_above_the_conduction_band_bottom_eV": {"300 K": [-0.07, 0.0, 0.09, 0.22], "600 K": [-0.22, -0.1, 0.03, 0.2], "900 K": [-0.36, -0.23, -0.04, 0.17]}, "conductivity_mass_in_electron_masses": {"300 K": [0.48, 0.49, 0.62, 1.5], "600 K": [0.79, 0.81, 0.94, 1.8], "900 K": [1.3, 1.3, 1.4, 2.2]}, "seebeck_mass_in_electron_masses": {"300 K": [0.66, 0.67, 0.86, 1.5], "600 K": [0.96, 0.97, 1.1, 1.2], "900 K": [1.1, 1.2, 1.2, 1.1]}, "highest_power_factor_over_relaxation_time_1e10_W_per_m_K2_s": {"300 K": 6.7, "600 K": 14, "900 K": 17}, "doping_at_that_power_factor_per_cm3": {"300 K": 4e+20, "600 K": 3e+20, "900 K": 3e+20}, "seebeck_coefficient_at_that_power_factor_microvolt_per_K": {"300 K": -79, "600 K": -150, "900 K": -178}, "with_a_coefficient_of_at_least_100_microvolt_per_K": {"highest_power_factor_over_relaxation_time_1e10_W_per_m_K2_s": {"300 K": 5.7}, "doping_at_that_power_factor_per_cm3": {"300 K": 1e+20}, "seebeck_coefficient_at_that_power_factor_microvolt_per_K": {"300 K": -101}}, "gap_of_these_bands_eV": 0.78}, "structure": {"cell": {"a": 12.933, "b": 4.862, "c": 13.396, "beta": 107.54}, "sites": [["Ba", "2e", 0.0304, 0.25, 0.3985], ["Ba", "2e", 0.1053, 0.25, 0.9461], ["Ba", "2e", 0.377, 0.25, 0.5454], ["Ba", "2e", 0.5799, 0.25, 0.9125], ["Ba", "2e", 0.7031, 0.25, 0.2414], ["Ba", "2e", 0.7829, 0.25, 0.7282], ["Bi", "2e", 0.4377, 0.25, 0.2985], ["P", "2e", 0.0415, 0.25, 0.1688], ["P", "2e", 0.3374, 0.25, 0.911], ["P", "2e", 0.8169, 0.25, 0.4945]], "relaxed_in": "r²SCAN+rVV10", "starting_structure": "a calculated one from the Alexandria database"}, "ground_state": {"method": "r²SCAN+rVV10", "program": "dft", "energy_above_hull_meV_per_atom": 18, "magnetic_order": "none"}, "notes_on_the_results": {"notes": ["The bands are r²SCAN's, corrected by a fit to HSE06's own levels at 35 k-points. Near the edges the fit misses a point that is left out of it by about 7 meV, on average.", "The bands have a gap of 0.78 eV, against a gap of 0.56 eV in r²SCAN with spin–orbit coupling. HSE06 was made self-consistent on a thin k-mesh, which can widen a narrow gap by about 0.05 eV.", "The sums count the calculated bands' states within 1.2 eV of the band edges, with BoltzTraP2's limit on the Fermi function's argument (fd._FD_XMAX) set to 60. For the second set, our script finds the mean squared velocity at each energy in bins of 0.005 meV, on up to eight randomly shifted k-meshes.", "BoltzTraP2 interpolated the bands from 550 k-points that symmetry leaves distinct, and misses further points near the edges by about 2 meV. The crystal's lattice planes lie up to 12.8 Å apart, so each k-point near a band edge was put on a line of 16 across the zone, at right angles to those planes. As a check, the sums were repeated with lines of half as many, and with a Fourier series that is smoother from one line to the next, each time with other random shifts. That changes the given tables of Seebeck coefficients and conductivities by 3% or less, with a coefficient's size taken as at least 86 μV/K and at most 500.", "The undoped crystal's own electrons and holes change the coefficient by 10 μV/K or more up to 10¹⁹ per cm³ at 900 K, and the second set's often at heavier doping and lower temperature too. Those values hang on the gap, and on giving electrons and holes the same relaxation time.", "The undoped values hang on the gap, and the coefficient above all on the assumption that electrons and holes have the same relaxation time. At 600 K the two sets disagree even in its sign, so the bands alone don't settle it. At 600 K they hold only for a perfect crystal, since a real one's defects can outnumber so few carriers. At 300 K so few carriers cross the gap that they aren't given.", "The highest power factor is sought among the dopings of 10¹⁷ to 10²¹ per cm³ that give the coefficient the carriers' own sign, and leave the Fermi level within 0.5 eV of the gap. At 300 K its coefficient is under 100 μV/K in size, so the carriers' own conduction of heat would leave a poor thermoelectric."]}, "run_times": {"this_property": ["r²SCAN single point (20 atoms, 16 k-points): 22 s on 4 vCPUs (AMD EPYC).", "r²SCAN single point (20 atoms, 48 k-points): 14 s on 16 vCPUs (AMD EPYC).", "r²SCAN single point with band energies, 2 runs (20 atoms, 36 k-points): 16 s (bands at 5 k-points) and 29 s (bands at 71 k-points) on 16 vCPUs (AMD EPYC).", "r²SCAN+SOC single point with band energies, 7 runs (20 atoms, 24 k-points): from 25 s (bands at 18 k-points) to 2.7 min (bands at 68 k-points) on 16 vCPUs, summing to 7.7 min.", "Gaussian-process model of a hybrid's correction to the bands, 3 runs: 1 to 2 s each on 4 vCPUs (Intel Xeon), summing to 4 s.", "HSE06+SOC single point with band energies, 5 runs (20 atoms, 8 k-points, bands at 6 k-points, light settings): 2.0 to 7.0 min each on 32 vCPUs, summing to 21 min.", "r²SCAN+SOC single point with band energies, 6 runs (20 atoms, 24 k-points): from 1.9 min to 4.6 min (both of those: bands at 66 k-points) on 16 vCPUs (Intel Xeon), summing to 19 min.", "BoltzTraP2, band interpolation and Boltzmann transport, 3 runs (20 atoms, 17 bands): from 16 s (295 irreducible k-points) to 20 s (550 irreducible k-points) on 4 vCPUs (AMD EPYC), summing to 55 s.", "Together these used 19 vCPU-hours."]}}